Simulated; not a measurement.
{"formula": "BaYF5", "space_group": "P2_1/m", "property": "spin–orbit splittings at the band edges", "method": {"name": "r²SCAN with spin–orbit coupling", "program": "dft", "known_error": "In our tests on 11 semiconductors with no atom heavier than tellurium, r²SCAN's split-off energies were typically 5% under the measured ones (in Carrier and Wei, arXiv:cond-mat/0403409), while its gaps are usually too narrow, and its spin splittings have had only one test against measurement (Sakano et al., arXiv:1205.3005)."}, "notes": ["The bands, and so the gap, were made self-consistent with spin–orbit coupling, with no atom moved.", "The crystal has an inversion, which with time reversal keeps every level twofold, so no band's spins are split.", "Coordinates of k are in the reciprocal axes of the conventional cell.", "The remaining notes are on the crystal's structure and ground state.", "The gap of a halide in r²SCAN is typically 25 to 35% too narrow, by our tests."], "structure": {"cell": {"a": 7.56, "b": 7.556, "c": 7.975, "beta": 91.12}, "sites": [["Ba", "2e", 0.1405, 0.25, 0.0344], ["Ba", "2e", 0.6675, 0.25, 0.763], ["Y", "2e", 0.2126, 0.25, 0.5203], ["Y", "2e", 0.6882, 0.25, 0.2419], ["F", "2e", 0.0225, 0.25, 0.723], ["F", "2e", 0.4842, 0.25, 0.0471], ["F", "2e", 0.5146, 0.25, 0.4604], ["F", "2e", 0.9342, 0.25, 0.3895], ["F", "4f", 0.1784, 0.5843, 0.9559], ["F", "4f", 0.2321, 0.0616, 0.316], ["F", "4f", 0.3405, 0.0462, 0.6903]], "relaxed_in": "r²SCAN", "starting_structure": "a calculated one from the Materials Project"}, "values": {"r²SCAN_gap_without_the_coupling_eV": 7.47, "r²SCAN_gap_with_the_coupling_eV": 7.46, "valence_top_at": "zone-boundary point k = (0.5, 0, 0)", "conduction_bottom_at": "Γ", "valence_spin_splitting_meV": 0, "valence_spin_splitting_coefficient_α_eV_Å": 0, "conduction_spin_splitting_meV": 0, "conduction_spin_splitting_coefficient_α_eV_Å": 0}, "ground_state": {"method": "r²SCAN", "program": "dft", "energy_above_hull_meV_per_atom": 62, "magnetic_order": "none"}, "notes_on_the_results": {"notes": ["Without the coupling, neither edge is a threefold level that lies clear of the other bands, so no split-off energy is given.", "The remaining notes are on the crystal's structure and ground state.", "The crystal's relaxation began in space group P2_1 with 28 atoms in the primitive cell, and ended within 0.03 Å of the higher symmetry of space group P2_1/m.", "Another structure of this formula, one from the Materials Project in space group C2/c, lies 54 meV per atom below the crystal."]}, "run_times": {"this_property": ["r²SCAN+SOC single point with band energies (28 atoms, 3×3×3 k-mesh, with a search for the band edges over many further k-points): 44 s on 16 vCPUs (Intel Xeon)."]}}